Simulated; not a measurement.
{"defect": "Cl in place of O", "place": "2.1 Å from the electrode's outer plane at interface 1", "stack": "monoclinic ZrO₂(010) between TiN(001) electrodes with 5.5 more O per nm²", "series": ["Cl in place of O, in a stack of monoclinic ZrO₂(010) between TiN(001) electrodes with 5.5 more O per nm², by its depth", "Impurities in place of O at interface 1, in a stack of monoclinic ZrO₂(010) between TiN(001) electrodes with 5.5 more O per nm², by the element", "Cl in place of O at the interface, for monoclinic ZrO₂ between electrodes, by the electrode"], "model": "The clean cell has 300 atoms and an area of 108 Å², with sides of 10.7 and 10.8 Å. It repeats the electrode and the oxide with no vacuum, so it's a shorted capacitor with two interfaces, whose outer planes of metal are 22.0 Å apart. The electrode is 5 atomic planes of rock-salt TiN(001). It's strained by +3.3% and −2.3% in the plane, to fit the oxide, which has r²SCAN's lattice. The oxide has 6 O atoms beyond its formula for each interface. From interface 1 to 2, its planes of 8 cations have 14, 16, 16, 16, 16, 16, 16 and 14 O atoms before, between and after them. The learned potential PET-MAD annealed its faces from 2200 K, with springs that kept the electrode whole and the layers from mixing. r²SCAN took the lowest of 3 such stacks, tried 14 local disturbances on it (none of the last round lowered it by over 0.06 eV), and relaxed its atoms and period. It is one model, and a real interface has many structures.", "method": "Plane-wave PAW DFT, with waves that fade out about a cutoff of 510 eV and end at 561, a shifted 2×2×1 k-mesh and 0.2 eV of Gaussian smearing, extrapolated to none. The meta-GGA r²SCAN relaxed all the atoms. The screened hybrid HSE06, the meta-GGA LAK and the GGA PBEsol are single points on its structures. Each functional's last run had a search for lower electronic states, and a free spin unless a note says otherwise. A hybrid gives the oxide the widest gap of these, and is the least suited to the metal. The learned potential PET-MAD relaxed 14 starts at this site. r²SCAN relaxed 3 of the resulting forms. Before r²SCAN's lowest form was chosen, another learned potential relaxed 64 distortions of the best so far, which gave no new form to try. The lattice is the clean stack's. Every formation energy includes r²SCAN's step to a 4×4×1 mesh, which is +0.09 eV. The oxide's band edges are its bulk's in the same functional, lined up by the potential at its inner atoms. The cell is neutral, so any charge on the defect comes from the electrodes, whose Fermi level sets it. Every value is for this cell's 9.2 × 10¹³ defects per cm², with no correction to a lone defect. Inside the oxide that density favours smaller charges, lowers a positive defect's levels and raises a negative one's. No value has vibrations or temperature.", "known_errors": "Against 10 measured barriers for electrons, in stacks with stoichiometric interfaces, HSE06 was 1.34 eV off on average (42% of their size), mostly too low. That failed our check, as it did no better between like cases than predicting no change. Against 8 measured barriers for electrons, in stacks with oxidised interfaces, HSE06 was 0.80 eV off on average (25% of their size), mostly too low. That failed our check, as it did no better between like cases than predicting no change. A defect's shift of the barrier had the measured sign in 9 of 9 cases in HSE06, as a median over sites, though 7 of those medians were under 0.1 eV. No formation energy or size of a shift was checked. Where this model's barriers differ from a real gate's, a defect inside the oxide can take another charge there, and its energy differs by about its charge times that. In r²SCAN, doubling the cell's area (at one k-point) lowered the formation energies of charged defects inside the oxide by 0.07 to 0.21 eV in HfO₂ (four cases, averaging 3.5% of their mean size) and by 0.4 to 0.5 eV in SiO₂ (three, 23%). It moved two in amorphous Al₂O₃ by −0.1 and +0.7 eV, the second of which had rebuilt the small cell's glass, and two at an interface by up to 0.06 eV. A harder search, from other random starts, agreed within 0.02 eV in 22 of 23 sampled cases, and lowered one O vacancy in a glass by 1.4 eV (23%). Both used only PET-MAD. Further starts from another learned potential lowered 5 of 50 cases by over 0.1 eV, by a median of 0.4 eV (19%) and up to 4.8, and the method says whether this case had those. No search annealed, so a lower form can still be missed, above all in a glass.", "conventions": "A formation energy exchanges atoms with Cl₂ molecules and O₂ molecules. Edges and peaks count from the Fermi level, and the near atoms' places from the defect, with z rising through the oxide from interface 1 to 2. The barrier runs from the Fermi level to the oxide's conduction edge. The bands' shift fades towards a far electrode because the two are shorted. The barrier's shift follows that of the bands back to the nearer interface, and a positive one raises the electrode's effective work function. A peak is one in the density of Kohn–Sham states on the oxide's atoms near the defect, between −5 and +2.8 eV, and isn't a charge transition level. An orbital of both spins that lay wholly on those atoms would count as two states.", "the_site_in_the_clean_stack_in_r²SCAN": [{"atom": "O124", "bonds_angstrom": ["Ti 1.91", "Zr 2.08", "Zr 2.36"], "bader_charge": -1.25}], "formation_energy_eV": {"HSE06": 3.03, "LAK": 3.57, "r²SCAN": 3.18, "PBEsol": 2.69}, "electron_barrier_of_the_clean_interface_eV": {"HSE06": 1.68, "LAK": 1.42, "r²SCAN": 1.39, "PBEsol": 1.18}, "shift_of_that_barrier_eV": {"HSE06": -0.06, "LAK": -0.07, "r²SCAN": -0.06, "PBEsol": -0.06}, "agreement_of_the_functionals": {"formation_energy": "the same sign in all, with a spread of 0.88 eV, or 28% of its mean size", "shift_of_the_barrier": "the same sign in all, with a spread of 0.01 eV, or 16% of its mean size"}, "relaxed_structure": {"r²SCAN": {"bonds_angstrom": {"Cl301": {"Ti114": 2.39, "Zr136": 2.47, "Zr130": 2.7}}, "broken_bonds_angstrom": {"Zr131–O152": 3.23}, "largest_move_of_a_host_atom_angstrom": {"within 5 Å": 0.51, "beyond": 0.16}, "near_atoms_angstrom": {"Cl301": [0.0, 0.0, 0.0], "Ti114": [0.22, -0.76, -2.25], "Zr136": [-2.1, -0.1, 1.29], "O294": [1.21, -2.07, -0.79], "Zr130": [0.89, 2.38, 0.9], "O293": [2.41, 1.3, -0.25], "O142": [-0.48, 1.45, 2.29], "O152": [-0.8, -1.11, 2.53], "O289": [-0.54, 2.82, -0.47], "N102": [0.43, 1.6, -2.41], "O291": [-2.66, 1.28, -0.3], "O139": [2.05, -0.95, 1.94], "N116": [-1.98, -0.11, -2.34], "Ti118": [-1.6, 1.99, -1.87], "O128": [-2.72, -1.69, -0.13], "Zr131": [1.58, -2.69, 1.02], "N109": [2.22, -0.74, -2.45]}}}, "electrons": {"HSE06": {"oxide_edges_nearest_the_defect_in_the_clean_stack_eV": {"valence": -3.53, "conduction": 1.68}, "those_edges_as_the_layer_of_defects_shifts_them_eV": {"valence": -3.6, "conduction": 1.61}, "peaks_that_it_adds_in_that_gap": [{"eV": -2.87, "state": "filled", "states_on_the_near_atoms": 0.4, "mostly_on": ["O294", "Cl301"]}], "bader_electrons_gained_by_the_electrode": 0.4, "bader_charges": {"Cl301": -0.69, "Ti114": 2.08, "Zr136": 2.68, "Zr130": 2.69}, "their_changes_from_the_clean_stack": {"Ti114": -0.15, "Zr136": -0.07, "Zr130": -0.03}, "spin_on_the_near_atoms_muB": 0.0, "shift_of_the_oxide's_bands_eV_by_distance_from_that_interface": {"5 Å": -0.05, "8 Å": -0.04, "11 Å": -0.03, "15 Å": -0.02, "18 Å": 0.0}}, "LAK": {"oxide_edges_nearest_the_defect_in_the_clean_stack_eV": {"valence": -2.86, "conduction": 1.42}, "those_edges_as_the_layer_of_defects_shifts_them_eV": {"valence": -2.93, "conduction": 1.35}, "peaks_that_it_adds_in_that_gap": [{"eV": -2.28, "state": "filled", "states_on_the_near_atoms": 0.4, "mostly_on": ["O294", "Cl301"]}], "bader_electrons_gained_by_the_electrode": 0.38, "bader_charges": {"Cl301": -0.71, "Ti114": 2.07, "Zr136": 2.67, "Zr130": 2.68}, "their_changes_from_the_clean_stack": {"Ti114": -0.13, "Zr136": -0.06, "Zr130": -0.03}, "spin_on_the_near_atoms_muB": 0.0, "shift_of_the_oxide's_bands_eV_by_distance_from_that_interface": {"5 Å": -0.05, "8 Å": -0.05, "11 Å": -0.03, "15 Å": -0.02, "18 Å": 0.0}}, "r²SCAN": {"oxide_edges_nearest_the_defect_in_the_clean_stack_eV": {"valence": -2.76, "conduction": 1.39}, "those_edges_as_the_layer_of_defects_shifts_them_eV": {"valence": -2.83, "conduction": 1.33}, "peaks_that_it_adds_in_that_gap": [{"eV": -2.18, "state": "filled", "states_on_the_near_atoms": 0.4, "mostly_on": ["O294", "Cl301"]}], "bader_electrons_gained_by_the_electrode": 0.38, "bader_charges": {"Cl301": -0.69, "Ti114": 2.01, "Zr136": 2.63, "Zr130": 2.64}, "their_changes_from_the_clean_stack": {"Ti114": -0.14, "Zr136": -0.07, "Zr130": -0.03}, "spin_on_the_near_atoms_muB": 0.0, "shift_of_the_oxide's_bands_eV_by_distance_from_that_interface": {"5 Å": -0.05, "8 Å": -0.05, "11 Å": -0.03, "15 Å": -0.02, "18 Å": 0.0}}, "PBEsol": {"oxide_edges_nearest_the_defect_in_the_clean_stack_eV": {"valence": -2.41, "conduction": 1.18}, "those_edges_as_the_layer_of_defects_shifts_them_eV": {"valence": -2.47, "conduction": 1.12}, "peaks_that_it_adds_in_that_gap": [{"eV": -1.9, "state": "filled", "states_on_the_near_atoms": 0.4, "mostly_on": ["O294", "Cl301"]}], "bader_electrons_gained_by_the_electrode": 0.36, "bader_charges": {"Cl301": -0.65, "Ti114": 1.9, "Zr136": 2.52, "Zr130": 2.53}, "their_changes_from_the_clean_stack": {"Ti114": -0.14, "Zr136": -0.07, "Zr130": -0.03}, "spin_on_the_near_atoms_muB": 0.0, "shift_of_the_oxide's_bands_eV_by_distance_from_that_interface": {"5 Å": -0.05, "8 Å": -0.04, "11 Å": -0.03, "15 Å": -0.02, "18 Å": 0.0}}}, "run_times": ["search of the defect's forms with the learned potential PET-MAD (300 atoms): 151 s on 16 vCPUs (Intel Xeon).", "relaxation with r²SCAN, 4 runs (300 atoms): 106 to 462 s each on 16 vCPUs (AMD EPYC).", "single point with r²SCAN, 4 runs (300 atoms): 220 to 760 s each on 32 vCPUs (AMD EPYC).", "relaxations with a learned potential, and not DFT (300 atoms): 8 s on one shared H100.", "single point with HSE06 (300 atoms): 459 s on one H200.", "run in the DFT code that needed a larger machine (300 atoms): 5,561 s on 60 vCPUs (Intel Xeon).", "single point with HSE06 (300 atoms): 356 s on one H100.", "single point with LAK, 2 runs (300 atoms): 577 to 2,389 s each on 32 vCPUs (AMD EPYC, Intel Xeon).", "single point with PBEsol, 2 runs (300 atoms): 418 to 635 s each on 32 vCPUs (AMD EPYC, Intel Xeon)."]}